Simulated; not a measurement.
{"formula": "Ca4Ti4O11", "space_group": "P1", "property": "relaxed structure and formation energy", "method": {"name": "r²SCAN+U (U = 1.4 eV on Ti)", "program": "dft", "known_error": "On oxides and halides with a U in our tests, it missed measured formation enthalpies by 0.03 eV per atom and volumes by 1% on average. Its competing phases and elements may have used any of our builds. Put on one zero, their energies agreed within 0.13 meV per atom in nine of ten, but about one magnetic run in fifty ended in another state."}, "notes": ["A learned potential took the relaxation's first steps, and DFT finished it. No distortion of lower symmetry was looked for, except any that an order of spins or orbitals brings, so the crystal may be unstable against one.", "The hull is built from a list of measured and predicted phases of these elements, in the same method. Most of those were relaxed by a learned potential and then loosely by DFT, which in a few left the potential's cell as it was.", "The energies of the metals with a U, and of O₂, F₂ and Cl₂, each have a shift that is fitted to measured formation enthalpies.", "A label such as Ca1 counts that element's sites, in the structure's order.", "The formation energy is relative to fcc Ca, Ti's fitted energy and O₂'s fitted energy.", "Our list of phases has no other structure of this formula, so none was compared.", "Its gap is called direct or indirect in the zone of the magnetic cell, which is twice as large as the crystal's primitive cell and folds its bands.", "In our tests on six oxides and oxyhalides of Ti or V with one d electron, the gap in r²SCAN with a U was 0.1 to 0.7 eV too narrow in three, but about 0.8 too wide in the three whose measured gaps are only 0.1 to 0.2 eV.", "r²SCAN+U can choose the wrong magnetic order, or give one to a crystal that really has none.", "A U can give moments to a compound with one d electron that really has none, as it does the metal SrVO₃, and VO₂, whose ions really pair."], "caution": "Some of these results are doubtful; see the notes after them.", "values": {"formation_energy_eV_per_atom": -3.301, "energy_above_hull_meV_per_atom": 72, "band_gap_eV": 0.21, "gap_is_direct": false, "least_direct_gap_eV": 0.42, "density_g_per_cm3": 3.87, "volume_Å3_per_atom": 11.91, "magnetic_order": "antiferromagnetic", "kind_of_order_is_decided_in_this_method": true, "net_moment_μB_per_formula_unit": 0.0, "dimensions_of_bonding": 3, "is_polar": true, "nearest_neighbours_Å": {"Ti–O": 1.84, "Ca–O": 2.31}, "neighbours": {"Ca1": "8 O at 2.31 to 2.69 Å [2 more O at 3.11 to 3.15 Å]", "Ca2": "7 O at 2.32 to 2.73 Å [3 more O at 3.10 to 3.17 Å]", "Ca3": "9 O (7 at 2.35 to 2.67 and 2 at 3.07 to 3.12 Å) and 2 Ti at 3.09 and 3.10 Å [2 more O at 3.29 Å]", "Ca4": "7 O at 2.35 to 2.60 Å [1 more O at 3.09 Å]", "Ti1 and Ti2": "6 O at 1.93 to 2.03 Å [TiO₆ octahedron]", "Ti3": "5 O at 1.84 to 1.99 Å [TiO₅ square pyramid]", "Ti4": "5 O at 1.96 to 2.08 Å [TiO₅ square pyramid]", "O1 and O5": "2 Ti at 1.94 to 1.97 Å (149 to 152° apart) and 2 Ca at 2.31 to 2.48 Å", "O2, O3, O4, O7, O8, O9 and O10": "2 Ti at 1.84 to 2.08 Å (146 to 160° apart) and 3 Ca at 2.33 to 2.73 Å", "O6 and O11": "2 Ti at 1.94 to 1.99 Å (157 to 158° apart) and 4 Ca (2 at 2.32 to 2.44 and 2 at 3.07 to 3.12 Å)"}, "shortest_distances_of_other_pairs_Å": {"Ti–Ti": 3.72, "Ca–Ca": 3.73}, "lowest_mixture_of_other_formulas": [{"formula": "CaTiO3", "space_group": "Pnma", "share_of_atoms": 0.526, "formation_energy_eV_per_atom": -3.455, "structure_is_from": "the Materials Project"}, {"formula": "CaTi2O4", "space_group": "Cmcm", "share_of_atoms": 0.368, "formation_energy_eV_per_atom": -3.281, "structure_is_from": "the Materials Project"}, {"formula": "CaO", "space_group": "Fm-3m", "share_of_atoms": 0.105, "formation_energy_eV_per_atom": -3.293, "structure_is_from": "the Materials Project"}], "energy_above_that_mixture_meV_per_atom": 72}, "structure": {"cell": {"a": 5.393, "b": 5.496, "c": 7.633, "alpha": 90.22, "beta": 89.75, "gamma": 89.49}, "sites": [["Ca", "1a", 0, 0, 0], ["Ca", "1a", 0.0031, 0.0813, 0.4979], ["Ca", "1a", 0.5035, 0.5955, 0.5013], ["Ca", "1a", 0.5254, 0.4969, 0.0164], ["Ti", "1a", 0.0113, 0.5401, 0.2525], ["Ti", "1a", 0.5027, 0.0454, 0.2566], ["Ti", "1a", 0.5133, 0.0267, 0.7624], ["Ti", "1a", 1.0036, 0.5455, 0.7553], ["O", "1a", 0.0938, 0.5572, 1.0036], ["O", "1a", 0.2087, 0.8582, 0.7125], ["O", "1a", 0.2222, 0.8359, 0.2923], ["O", "1a", 0.3064, 0.3403, 0.2975], ["O", "1a", 0.4209, 0.0756, 1.006], ["O", "1a", 0.5762, 0.0324, 0.5051], ["O", "1a", 0.6939, 0.7461, 0.7983], ["O", "1a", 0.7229, 0.7589, 0.2169], ["O", "1a", 0.7782, 0.2506, 0.7956], ["O", "1a", 0.8033, 0.2558, 0.2133], ["O", "1a", 0.9403, 0.5215, 0.5028]], "relaxed_in": "r²SCAN+U (U = 1.4 eV on Ti)", "before_relaxation": {"source": "a calculated one from the Open Quantum Materials Database", "space_group": "P1", "cell": {"a": 5.371, "b": 5.485, "c": 7.657, "alpha": 89.92, "beta": 89.75, "gamma": 89.92}, "sites": [["Ca", "1a", 0, 0, 0], ["Ca", "1a", 0.0045, 0.0851, 0.4856], ["Ca", "1a", 0.5017, 0.6013, 0.4865], ["Ca", "1a", 0.5196, 0.4992, 0.0143], ["Ti", "1a", 0.0111, 0.5453, 0.2449], ["Ti", "1a", 0.505, 0.0503, 0.2466], ["Ti", "1a", 0.5126, 0.031, 0.7511], ["Ti", "1a", 0.99, 0.553, 0.7482], ["O", "1a", 0.0916, 0.5614, 0.9926], ["O", "1a", 0.2076, 0.8399, 0.7031], ["O", "1a", 0.2138, 0.8402, 0.284], ["O", "1a", 0.3068, 0.3447, 0.2914], ["O", "1a", 0.4204, 0.0788, 0.9939], ["O", "1a", 0.575, 0.0359, 0.5003], ["O", "1a", 0.6964, 0.7408, 0.7937], ["O", "1a", 0.715, 0.757, 0.2115], ["O", "1a", 0.8008, 0.2492, 0.7859], ["O", "1a", 0.804, 0.2537, 0.2049], ["O", "1a", 0.936, 0.5198, 0.4994]]}}, "notes_on_the_results": {"notes": ["Through its 7 to 9 O, each Ca shares faces with 1 to 3 Ti, edges with 3 to 5 Ca and 4 Ti, and corners with 4 to 10 Ca and 1 to 3 Ti. Through its 6 O, Ti1 shares faces with 3 Ca, edges with 3 Ca, and corners with 2 Ca and 6 Ti (Ti–O–Ti 150 to 157°). Through its 6 O, Ti2 shares faces with 2 Ca, edges with 5 Ca, and corners with 1 Ca and 6 Ti (Ti–O–Ti 149 to 158°). Through their 5 O, Ti3 and Ti4 each share a face with 1 Ca, edges with 4 Ca, and corners with 3 Ca and 5 Ti (Ti–O–Ti 146 to 160°).", "Occupations of the d shells' natural orbitals, out of 1 for each spin, with U = 1.4 eV on Ti: Ti1, majority 0.29 × 2, 0.20, 0.18, 0.17 and minority 0.29 × 2, 0.18, 0.17, 0.16; Ti2, 0.29 × 2, 0.19, 0.18, 0.17 in both spins; Ti3, majority 0.37, 0.29, 0.22, 0.17, 0.16 and minority 0.29, 0.27, 0.21, 0.18, 0.16; Ti4, majority 0.91, 0.37, 0.23, 0.13, 0.12 and minority 0.23, 0.15, 0.12, 0.11, 0.07.", "The electrons with a U may settle in several states, and this is the lowest that a search found in this cell."]}, "run_times": {"relaxation_and_ground_state": ["The learned potential PET-MAD, first guess at the structure, which DFT may not use (19 atoms): 13 s on 4 vCPUs (AMD EPYC).", "r²SCAN+U single point, 25 runs: from 11 s (19 atoms, 108 k-points, light settings) to 2.3 min (19 atoms, 392 k-points, spin-polarised) on 16 vCPUs (AMD EPYC), summing to 17 min.", "r²SCAN+U search for the lowest filling of the orbitals, 2 runs (spin-polarised, light settings): 62 s (38 atoms, 6 k-points) and 90 s (19 atoms, 12 k-points) on 4 vCPUs (AMD EPYC).", "r²SCAN+U relaxation, 3 runs: from 70 s (19 atoms, 180 k-points, 10 steps) to 4.0 min (19 atoms, 180 k-points, spin-polarised, 15 steps) on 16 vCPUs (AMD EPYC), summing to 7.3 min.", "r²SCAN+U single point with band energies, 2 runs (38 atoms, 96 k-points, spin-polarised): 2.5 min (bands at 40 k-points) and 4.1 min (bands at 154 k-points) on 16 vCPUs (AMD EPYC).", "Together these used 8.5 vCPU-hours."]}}